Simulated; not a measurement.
{"formula": "Nb4SiC3", "space_group": "P6_3/mmc", "property": "Bader charges", "method": {"name": "r²SCAN, with Bader's analysis of the density", "program": "our DFT code", "known_error": "In our tests on over 100 crystals, our DFT code's and VASP's mean charges of an element differed by 0.01 e in the median, and by about 0.3 e at most, in perchlorates, where our DFT code's match a calculation with all the electrons."}, "notes": ["Sites are numbered by element in the order of the structure's list, and are given only where an element's atoms differ by 0.05 e or more.", "A Bader charge is not an oxidation state: in a salt it's usually smaller, and in an alloy it also counts how the atoms share the space.", "Our own script averages the atoms' charges, and gives any maximum of the density on a bond between two like atoms of a non-metal or metalloid to those atoms.", "Electrons between the atoms, as in an electride, count as an atom's unless the density has a maximum there."], "structure": {"cell": {"a": 3.191, "c": 22.826}, "sites": [["Nb", "4e", 0, 0, 0.1653], ["Nb", "4f", "1/3", "2/3", 0.058], ["Si", "2c", "1/3", "2/3", 0.25], ["C", "2a", 0, 0, 0], ["C", "4f", "1/3", "2/3", 0.6135]], "relaxed_in": "r²SCAN", "starting_structure": "a calculated one from the Materials Project"}, "values": {"mean_charges_e": {"Nb": 1.59, "Si": -0.88, "C": -1.83}, "charges_of_unlike_sites_e": {"Nb1": 1.36, "Nb2": 1.82}, "mean_basin_volumes_Å3": {"Nb": 11.8, "Si": 18.5, "C": 11.6}}, "ground_state": {"method": "r²SCAN", "program": "our DFT code", "energy_above_hull_meV_per_atom": 55, "magnetic_order": "none"}, "run_times": {"this_property": ["Our DFT code, r²SCAN single point with Bader charges (16 atoms, 768 k-points): 11 s on 16 vCPUs (AMD EPYC)."]}}